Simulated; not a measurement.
{"formula": "KAu2F7", "space_group": "C2/c", "property": "relaxed structure and formation energy", "method": {"name": "r²SCAN", "program": "our DFT code", "known_error": "On oxides and halides in our tests, it missed measured formation enthalpies by 0.07 eV per atom and volumes by 1% on average. Its competing phases and elements may have used any of our builds. Put on one zero, their energies agreed within 0.13 meV per atom in nine of ten, but about one magnetic run in fifty ended in another state."}, "notes": ["The values with spin–orbit coupling rest on a further run, with no atom moved. All the others leave it out. In our tests on six compounds, our DFT code and VASP differed by 0.01 eV per atom on average in the coupling's effect on the formation energy.", "The hull is built from a list of measured and predicted phases of these elements, in the same method. Most of those were relaxed by a learned potential and then loosely by DFT, which in a few left the potential's cell as it was.", "In our tests the cohesive energies of 22 transition metals missed by 0.4 eV per atom on average, and a compound carries its elements' errors in proportion.", "A label such as F1 counts that element's sites, in the structure's order.", "The formation energy is relative to bcc K, fcc Au and F₂ molecules.", "Our list of phases has no other structure of this formula, so none was compared.", "In our tests on compounds of Rh, Ir, Pd, Pt or Au with oxygen or a halogen, the gap in r²SCAN was typically 30 to 50% narrower than HSE06's, which may itself be too wide.", "With spin–orbit coupling a gap in r²SCAN is usually too narrow, so it needn't be nearer the real one than the gap without."], "caution": "Some of these results are doubtful; see the notes after them.", "structure": {"cell": {"a": 10.484, "b": 9.325, "c": 7.337, "beta": 109.67}, "sites": [["K", "4e", 0, 0.1726, 0.25], ["Au", "8f", 0.1799, 0.4174, 0.8603], ["F", "4e", 0, 0.6795, 0.25], ["F", "8f", 0.1427, 0.0039, 0.0317], ["F", "8f", 0.0995, 0.4186, 0.4388], ["F", "8f", 0.2627, 0.2513, 0.7905]], "relaxed_in": "r²SCAN", "before_relaxation": {"source": "a guess, made by putting other elements into another crystal's structure, and relaxing or resizing it with learned potentials", "space_group": "C2/c", "cell": {"a": 10.945, "b": 10.251, "c": 7.197, "beta": 124.33}, "sites": [["K", "4e", 0, 0.1933, 0.25], ["Au", "8f", 0.191, 0.4039, 0.8547], ["F", "4e", 0, 0.6877, 0.25], ["F", "8f", 0.1249, 0.0183, 0.0507], ["F", "8f", 0.1355, 0.4401, 0.4395], ["F", "8f", 0.248, 0.2486, 0.7678]]}}, "values": {"formation_energy_eV_per_atom": -1.625, "energy_above_hull_meV_per_atom": 15, "cohesive_energy_eV_per_atom": 3.01, "band_gap_eV": 2.45, "gap_is_direct": false, "least_direct_gap_eV": 2.47, "density_g_per_cm3": 5.57, "volume_Å3_per_atom": 16.89, "magnetic_order": "none", "formation_energy_with_spin_orbit_eV_per_atom": -1.648, "band_gap_with_spin_orbit_eV": 2.33, "least_direct_gap_with_spin_orbit_eV": 2.34, "dimensions_of_bonding": 3, "is_polar": false, "nearest_neighbours_Å": {"Au–F": 1.91, "K–F": 2.67}, "neighbours": {"K": "8 F (2 at 2.67, 4 at 2.70 and 2 at 2.98 Å)", "Au": "4 F (1 at 1.91, 2 at 1.93 and 1 at 2.00 Å) [AuF₄ square]", "F1": "2 Au at 2.00 Å (126° apart)", "F2": "1 Au at 1.91 Å and 2 K at 2.67 and 2.98 Å", "F3": "1 Au at 1.93 Å and 1 K at 2.70 Å", "F4": "1 Au at 1.93 Å and 1 K at 2.70 Å"}, "shortest_distances_of_other_pairs_Å": {"Au–Au": 3.57, "K–Au": 3.8}, "lowest_mixture_of_other_formulas": [{"formula": "KAuF4", "space_group": "I4/mcm", "share_of_atoms": 0.6, "formation_energy_eV_per_atom": -1.965, "structure_is_from": "the Materials Project"}, {"formula": "AuF3", "space_group": "P6_122", "share_of_atoms": 0.4, "formation_energy_eV_per_atom": -1.152, "structure_is_from": "the Materials Project"}], "energy_above_that_mixture_meV_per_atom": 15}, "notes_on_the_results": {"notes": ["DFT reaches this structure both by itself and after a learned potential has taken the relaxation's first steps. No distortion of lower symmetry was looked for, except any that an order of spins or orbitals brings, so the crystal may be unstable against one.", "The crystal's relaxation moved far from the starting structure.", "Through its 4 F, Au shares a corner with 1 Au (Au–F–Au 126°). That count leaves out K.", "No moments survive from a start with parallel spins.", "The band gap is indirect, from a point near k = (0.76, 0, −0.39) to a point near k = (0.43, 0.05, −0.04). The least direct gap lies at a point near k = (0.56, 0, −0.25). Here k is in the reciprocal axes of the conventional cell."]}, "run_times": {"relaxation_and_ground_state": ["The learned potential PET-MAD, first guess at the structure, which DFT may not use (20 atoms): 21 s on 4 vCPUs (AMD EPYC).", "Our DFT code, r²SCAN single point, 3 runs (20 atoms): from 20 s (18 k-points) to 38 s (36 k-points, spin-polarised) on 4 vCPUs (Intel Xeon), summing to 95 s.", "Our DFT code, r²SCAN single point (20 atoms, 120 k-points): 9 s on 16 vCPUs (AMD EPYC).", "Our DFT code, r²SCAN relaxation, 3 runs (20 atoms): from 8 s (24 k-points, 9 steps) to 13 s (36 k-points, 7 steps) on 16 vCPUs, summing to 30 s.", "Our DFT code, r²SCAN single point with band energies, 2 runs (20 atoms, 36 k-points): 8 s (bands at 32 k-points) and 15 s (bands at 77 k-points) on 16 vCPUs.", "Our DFT code, r²SCAN single point with band energies (20 atoms, 36 k-points, bands at 15 k-points): 33 s on 4 vCPUs (Intel Xeon).", "Our DFT code, r²SCAN+SOC single point with band energies, 2 runs (20 atoms, 18 k-points): 19 s (bands at 13 k-points) and 20 s (with a search for the band edges over many further k-points) on 16 vCPUs (Intel Xeon).", "Together these used 37 vCPU-minutes."]}}